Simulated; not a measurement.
{"material": "Hf0.5Zr0.5O2 with Pb on 6.25% of the cation sites and compensating vacancies on 3.12% of the O sites, stress-free", "series": ["Hf0.5Zr0.5O2 with 2 X on cation sites and 2 anion vacancies, in a cell of 32 formula units, stress-free: the element X changes", "Hf0.5Zr0.5O2 with n Pb on cation sites and n anion vacancies, in a cell of 32 formula units, stress-free: the number n changes", "Fluorite oxides with 2 Pb on cation sites and 2 anion vacancies, in a cell of 32 formula units, stress-free: the host changes"], "method": "Plane-wave PAW DFT in our DFT code, with static nuclei, in a neutral periodic cell of 32 formula units, Hf15Zr15Pb2O62. Structures were searched with the learned potential PET-MAD, which also proposed the steps, and relaxed on r²SCAN+rVV10's forces at the k-point (¼, ¼, ¼). Values in r²SCAN, PBEsol and LDA are each relaxed again in that functional, on its own lattice, and HSE06's are single points on the r²SCAN+rVV10 structures. Energies, gaps and charges are taken on four k-points that include Γ, after a search for lower electronic states, which also tries spin in the main method, and in the others if the gap is narrow. A gap is between the last filled and the first empty level there, a defect's included. The smooth cutoff is centred at 570 eV, or 510 eV in HSE06. The cell's edges are free and its angles held, but for the monoclinic phase's own. The polar phase's long axis is a, its polar and spacer layers alternate along b, and its polar axis is c. Space groups are those of the pure oxides. Each phase was tested for a plateau by relaxing its atoms further, towards 0.001 eV/Å, and then its cell if they moved, and any fall of over 0.5 meV per formula unit was kept. The cations are in one fixed quasi-random arrangement. Coordinations are Hoppe's effective ones, with their weighted bond lengths. PET-MAD tried each compensating vacancy or guest anion on each site in turn, separately in each stress-free phase. With several such vacancies that reaches only a few of their arrangements, so a phase's lowest one may lie several to tens of meV per formula unit under the one that is given. The search for the tetragonal phase leans against forms in which Hf and Zr lose their eighth bond, and of two searches for a sevenfold phase, one that keeps it whole is preferred to one that half collapses. Two cells' levels are lined up by the mean electrostatic potential at their O atoms. There is no vibrational, surface or interface energy.", "known_errors": ["The checks against measurements give mean differences, for r²SCAN+rVV10 unless another method is named. Our marks were set beforehand. A value's is in brackets, and changes between compositions or stresses have to be within 50% of their size, with 80% going the right way.", "The polar phase's lattice constants, against measured ones of HfO2 with Ce, Y or Zr and of ZrO2: 0.6% off on 16 values (mark 1%). This met our marks.", "The HSE06 gap, against a film of Hf0.5Zr0.5O2: 6% too high on 1 value (mark 10%). This met our marks.", "The tetragonal phase's energy over the monoclinic's at 0 K, against the heats of that change in hot HfO2 and ZrO2: 28% too high on 2 values (mark 30%); the change is 98% off. This missed our marks.", "Whether the dopants with which one lab found a high remanent polarisation (Y, La, Sr, Ba, Nd, Sm and Er) favour polar over monoclinic HfO2, at 6.25%, more than those with a low one (Al, Ga, In, Mg, Co and Ni): 42 of 42 pairs go the right way. This met our marks. The order within either group wasn't tested.", "Which way HfO2's phases move with more Y, Sr, Ba, Mg or Ce, against experiment: 5 of 6 go the right way. This met our marks. The wrong one is Mg's.", "Other dopants weren't checked, nor the effects of vacancies or strain.", "VASP's r²SCAN+rVV10 differs by 6% on 23 energies (of 36 meV per formula unit on average).", "In undoped crystals, on 33 energies (of 47 meV per formula unit on average), the differences from the RPA are 6% for r²SCAN+rVV10, 33% for r²SCAN, 13% for PBEsol, 35% for LDA and 50% for HSE06.", "A doped cell's stress-free phases are searched twice, the second time harder. So a lower form may remain.", "Another quasi-random arrangement of the dopants changed 84 energies between phases by 24% on average, and 28 meV per formula unit at most."], "doubts": ["Some of these results are doubtful; see the notes after them."], "energy_over_the_polar_phase_meV_per_formula_unit": {"monoclinic (P2₁/c)": {"r²SCAN+rVV10": -14.9, "r²SCAN": -27.8, "PBEsol": -30.2, "LDA": -19.9, "HSE06": -35.6, "methods_agree_on_the_sign": "yes"}, "antipolar orthorhombic (Pbca)": {"r²SCAN+rVV10": -17.2, "r²SCAN": -13.4, "PBEsol": -14.8, "LDA": -17.0, "HSE06": -10.4, "methods_agree_on_the_sign": "yes"}, "tetragonal (P4₂/nmc)": {"r²SCAN+rVV10": 11.7, "r²SCAN": 10.6, "PBEsol": 5.7, "LDA": 1.0, "HSE06": 5.7, "methods_agree_on_the_sign": "too close to tell"}}, "lowest_of_these": {"r²SCAN+rVV10": "antipolar", "r²SCAN": "monoclinic", "PBEsol": "monoclinic", "LDA": "monoclinic", "HSE06": "monoclinic"}, "r²SCAN+rVV10_over_the_polar_phase_in_two_other_quasi_random_arrangements_searched_once_meV_per_formula_unit": [{"monoclinic": -15.0, "antipolar": -24.9, "tetragonal": 11.4, "Pbcn": 61.6}, {"monoclinic": -11.1, "antipolar": -10.1, "tetragonal": 10.9}], "changes": {"from": "Hf0.5Zr0.5O2, stress-free", "the monoclinic (P2₁/c) phase's energy over the polar phase's, in meV per formula unit": {"r²SCAN+rVV10": 24.0, "r²SCAN": 27.9, "PBEsol": 26.2, "LDA": 24.3, "HSE06": 30.0, "methods_agree_on_the_sign": "yes"}, "the antipolar orthorhombic (Pbca) phase's energy over the polar phase's, in meV per formula unit": {"r²SCAN+rVV10": -0.4, "r²SCAN": -0.4, "PBEsol": -0.8, "LDA": -1.1, "HSE06": 0.1, "methods_agree_on_the_sign": "too close to tell"}, "the tetragonal (P4₂/nmc) phase's energy over the polar phase's, in meV per formula unit": {"r²SCAN+rVV10": -42.2, "r²SCAN": -45.8, "PBEsol": -44.8, "LDA": -38.2, "HSE06": -48.5, "methods_agree_on_the_sign": "yes"}, "the polar phase's gap, in eV": {"r²SCAN+rVV10": -1.31, "r²SCAN": -1.28, "PBEsol": -1.21, "LDA": -1.25, "HSE06": -1.71, "methods_agree_on_the_sign": "yes"}, "the polar phase's last filled and first empty levels, in eV": {"HSE06": [0.75, -0.95]}}, "phases": {"polar orthorhombic (Pca2₁)": {"search": "PET-MAD relaxed 259 starts, of which 211 kept this phase, and r²SCAN+rVV10 refined 2.", "r²SCAN+rVV10": {"a_b_c_A": [5.282, 5.029, 5.098], "volume_per_cation_site_A3": 33.86, "by_element": {"Pb": {"coordination": 5.6, "bond_A": 2.424, "bader_charge_e": 1.36}, "Hf": {"coordination": 6.6, "bond_A": 2.126, "bader_charge_e": 2.72}, "Zr": {"coordination": 6.5, "bond_A": 2.14, "bader_charge_e": 2.68}, "O": {"coordination": 3.3, "bond_A": 2.135, "bader_charge_e": -1.35}}, "mean_anion_shifts_from_fluorite_A": {"tetragonal_along_a": 0.355, "polar_along_c": 0.283, "antipolar_along_c": 0.289}, "rms_shift_from_the_pure_phase_A": 0.14}, "r²SCAN": {"a_b_c_A": [5.299, 5.044, 5.115]}, "PBEsol": {"a_b_c_A": [5.274, 5.026, 5.093]}, "LDA": {"a_b_c_A": [5.228, 4.987, 5.048]}, "gap_eV": {"r²SCAN+rVV10": 3.27, "r²SCAN": 3.3, "PBEsol": 2.82, "LDA": 2.8, "HSE06": 4.01}, "lowest_sites_found": [{"what": "anion vacancy", "bonded_sites": ["Hf", "Pb", "Zr"], "nearest_dopant_A": 2.0, "nearest_vacancy_A": 6.9}, {"what": "anion vacancy", "bonded_sites": ["Hf", "Pb", "Zr"], "nearest_dopant_A": 2.0, "nearest_vacancy_A": 6.9}]}, "monoclinic (P2₁/c)": {"search": "PET-MAD relaxed 171 starts, of which 171 kept this phase, and r²SCAN+rVV10 refined 5.", "r²SCAN+rVV10": {"a_b_c_A": [5.27, 5.082, 5.244], "angles_deg": [90.0, 90.0, 98.5], "volume_per_cation_site_A3": 34.73, "by_element": {"Pb": {"coordination": 5.0, "bond_A": 2.393, "bader_charge_e": 1.37}, "Hf": {"coordination": 6.6, "bond_A": 2.124, "bader_charge_e": 2.71}, "Zr": {"coordination": 6.5, "bond_A": 2.136, "bader_charge_e": 2.67}, "O": {"coordination": 3.3, "bond_A": 2.133, "bader_charge_e": -1.35}}}, "r²SCAN": {"a_b_c_A": [5.311, 5.113, 5.244], "angles_deg": [90.0, 90.0, 98.8]}, "PBEsol": {"a_b_c_A": [5.284, 5.091, 5.23], "angles_deg": [90.0, 90.0, 98.9]}, "LDA": {"a_b_c_A": [5.225, 5.042, 5.195], "angles_deg": [90.0, 90.0, 98.8]}, "gap_eV": {"r²SCAN+rVV10": 3.32, "r²SCAN": 3.32, "PBEsol": 2.87, "LDA": 2.87, "HSE06": 4.05}, "last_filled_and_first_empty_levels'_shifts_from_the_polar_phase_eV": {"HSE06": [0.03, 0.07]}, "lowest_sites_found": [{"what": "anion vacancy", "bonded_sites": ["Hf", "Pb", "Zr"], "nearest_dopant_A": 2.1, "nearest_vacancy_A": 7.5}, {"what": "anion vacancy", "bonded_sites": ["Hf", "Pb", "Zr"], "nearest_dopant_A": 2.1, "nearest_vacancy_A": 7.5}]}, "antipolar orthorhombic (Pbca)": {"search": "PET-MAD relaxed 187 starts, of which 181 kept this phase, and r²SCAN+rVV10 refined 2.", "r²SCAN+rVV10": {"a_b_c_A": [5.268, 4.997, 5.106], "volume_per_cation_site_A3": 33.6, "by_element": {"Pb": {"coordination": 5.5, "bond_A": 2.431, "bader_charge_e": 1.37}, "Hf": {"coordination": 6.6, "bond_A": 2.125, "bader_charge_e": 2.72}, "Zr": {"coordination": 6.6, "bond_A": 2.146, "bader_charge_e": 2.68}, "O": {"coordination": 3.3, "bond_A": 2.137, "bader_charge_e": -1.35}}}, "r²SCAN": {"a_b_c_A": [5.279, 5.015, 5.122]}, "PBEsol": {"a_b_c_A": [5.261, 4.994, 5.101]}, "LDA": {"a_b_c_A": [5.22, 4.952, 5.056]}, "gap_eV": {"r²SCAN+rVV10": 3.39, "r²SCAN": 3.41, "PBEsol": 2.94, "LDA": 2.95, "HSE06": 4.14}, "last_filled_and_first_empty_levels'_shifts_from_the_polar_phase_eV": {"HSE06": [-0.03, 0.1]}, "lowest_sites_found": [{"what": "anion vacancy", "bonded_sites": ["Hf", "Pb", "Zr"], "nearest_dopant_A": 2.0, "nearest_vacancy_A": 6.5}, {"what": "anion vacancy", "bonded_sites": ["Hf", "Hf", "Pb"], "nearest_dopant_A": 2.0, "nearest_vacancy_A": 6.5}]}, "tetragonal (P4₂/nmc)": {"search": "PET-MAD relaxed 227 starts, of which 196 kept this phase, and r²SCAN+rVV10 refined 18.", "r²SCAN+rVV10": {"a_b_c_A": [5.178, 5.125, 5.116], "volume_per_cation_site_A3": 33.94, "by_element": {"Pb": {"coordination": 6.0, "bond_A": 2.443, "bader_charge_e": 1.4}, "Hf": {"coordination": 6.5, "bond_A": 2.122, "bader_charge_e": 2.73}, "Zr": {"coordination": 6.8, "bond_A": 2.158, "bader_charge_e": 2.69}, "O": {"coordination": 3.4, "bond_A": 2.146, "bader_charge_e": -1.36}}, "rms_shift_from_the_pure_phase_A": 0.39, "share_of_Hf_and_Zr_with_eight_bonds_of_those_that_vacancies_allow": 0.36}, "r²SCAN": {"a_b_c_A": [5.196, 5.138, 5.128]}, "PBEsol": {"a_b_c_A": [5.168, 5.119, 5.111]}, "LDA": {"a_b_c_A": [5.121, 5.075, 5.068]}, "gap_eV": {"r²SCAN+rVV10": 3.59, "r²SCAN": 3.62, "PBEsol": 3.19, "LDA": 3.16, "HSE06": 4.43}, "last_filled_and_first_empty_levels'_shifts_from_the_polar_phase_eV": {"HSE06": [0.3, 0.72]}, "lowest_sites_found": [{"what": "anion vacancy", "bonded_sites": ["Hf", "Pb", "Zr", "Zr"], "nearest_dopant_A": 2.1, "nearest_vacancy_A": 5.7}, {"what": "anion vacancy", "bonded_sites": ["Hf", "Pb", "Zr", "Zr"], "nearest_dopant_A": 2.1, "nearest_vacancy_A": 5.7}]}, "non-polar orthorhombic (Pbcn)": {"search": "PET-MAD relaxed 379 starts, of which 112 kept this phase, and r²SCAN+rVV10 refined 9.", "not_found": "In r²SCAN+rVV10 it relaxed to a structure nearer to the polar phase. It ended 0.14 Å rms from the pure polar phase, with 0 atoms over 0.7 Å from its sites, and 8% of the way to another variant of it. That end lies at +0.0 meV per formula unit from the polar phase."}}, "r²SCAN+rVV10_structure_of_the_polar_phase": {"cell_A": [[10.565, 0.0, 0.0], [0.0, 10.058, 0.0], [0.0, 0.0, 10.196]], "fractional_positions": {"Pb": "0.9938 0.9721 0.9964; 0.2514 0.4784 0.2517", "Hf": "0.0189 0.0126 0.4983; 0.9809 0.2450 0.7520; 0.0183 0.5082 0.4983; 0.9887 0.7388 0.2547; 0.2674 0.2389 0.5074; 0.2684 0.7425 0.4956; 0.4990 0.2390 0.2607; 0.4845 0.2452 0.7529; 0.5105 0.5115 0.9979; 0.5166 0.5140 0.4996; 0.4840 0.7462 0.2512; 0.7338 0.0140 0.7488; 0.7640 0.2470 0.9995; 0.7703 0.2437 0.5012; 0.7499 0.7391 0.0099", "Zr": "0.9841 0.2438 0.2465; 0.0142 0.5190 0.0012; 0.9888 0.7374 0.7325; 0.2328 0.0171 0.2523; 0.2337 0.0077 0.7490; 0.2547 0.2369 0.9839; 0.2325 0.5104 0.7478; 0.2679 0.7445 0.0012; 0.5138 0.0146 0.0038; 0.5181 0.0097 0.5024; 0.4832 0.7440 0.7489; 0.7412 0.0120 0.2472; 0.7341 0.5096 0.2535; 0.7340 0.5113 0.7528; 0.7665 0.7455 0.5009", "O": "0.1431 0.1635 0.1333; 0.1190 0.1538 0.3792; 0.1322 0.1467 0.6257; 0.1152 0.1520 0.8709; 0.0464 0.4173 0.1774; 0.1825 0.4092 0.4603; 0.0607 0.4180 0.6884; 0.1832 0.4185 0.9374; 0.1203 0.6696 0.1155; 0.1207 0.6433 0.3735; 0.1336 0.6486 0.6189; 0.1140 0.6524 0.8681; 0.0657 0.9200 0.2118; 0.1893 0.9180 0.4408; 0.0641 0.9140 0.6838; 0.1989 0.9130 0.9271; 0.3861 0.1382 0.1261; 0.3719 0.1108 0.3752; 0.3870 0.1094 0.6263; 0.3668 0.1068 0.8733; 0.4295 0.3461 0.4269; 0.3146 0.3372 0.6893; 0.4277 0.3448 0.9317; 0.3942 0.6255 0.1165; 0.3763 0.6145 0.3768; 0.3820 0.6057 0.6231; 0.3649 0.6087 0.8723; 0.3239 0.8563 0.1773; 0.4352 0.8456 0.4297; 0.3178 0.8408 0.6766; 0.4433 0.8459 0.9268; 0.6358 0.1479 0.1278; 0.6233 0.1458 0.3780; 0.6350 0.1507 0.6271; 0.6111 0.1469 0.8786; 0.5482 0.4126 0.1802; 0.6781 0.4086 0.4294; 0.5650 0.4148 0.6829; 0.6804 0.4166 0.9324; 0.6311 0.6433 0.1297; 0.6187 0.6491 0.3769; 0.6344 0.6461 0.6270; 0.6132 0.6478 0.8784; 0.5728 0.9121 0.1784; 0.6873 0.9131 0.4295; 0.5692 0.9126 0.6799; 0.6982 0.9158 0.9324; 0.8810 0.1157 0.1223; 0.8702 0.1060 0.3754; 0.8851 0.1088 0.6223; 0.8528 0.1265 0.8644; 0.8056 0.3408 0.1821; 0.9304 0.3443 0.4290; 0.8142 0.3457 0.6757; 0.9248 0.3566 0.9241; 0.8754 0.6093 0.1245; 0.8675 0.6082 0.3744; 0.8829 0.6038 0.6232; 0.8663 0.6419 0.8772; 0.8239 0.8448 0.1736; 0.9379 0.8378 0.4401; 0.8194 0.8450 0.6851"}}, "notes_on_the_results": {"doubts": ["The cell that is listed as tetragonal is so only on average. It has distorted with the cell's own period, and only 36% of the Hf and Zr that could have eight bonds keep them. An undistorted tetragonal phase would lie higher."]}, "run_times": ["one phase's search with PET-MAD, and its r²SCAN+rVV10 relaxations in our DFT code, 20 runs (94 atoms): 482 to 7,735 s each on 8 vCPUs (AMD EPYC, Intel Xeon).", "tighter r²SCAN+rVV10 relaxations of the phases in our DFT code, 13 runs (94 atoms): 63 to 174 s each on 8 vCPUs (AMD EPYC, Intel Xeon).", "r²SCAN+rVV10 single points in our DFT code, with a search for lower electronic states and Bader charges (94 atoms): 1,140 s on 16 vCPUs (AMD EPYC).", "the phases, bands and saddle relaxed again in r²SCAN, in our DFT code, with steps from PET-MAD (94 atoms): 1,688 s on 8 vCPUs (AMD EPYC).", "tighter r²SCAN relaxations of the phases in our DFT code (94 atoms): 343 s on 8 vCPUs (AMD EPYC).", "r²SCAN single points in our DFT code, with a search for lower electronic states (94 atoms): 475 s on 16 vCPUs (AMD EPYC).", "the phases, bands and saddle relaxed again in PBEsol, in our DFT code, with steps from PET-MAD (94 atoms): 978 s on 8 vCPUs (AMD EPYC).", "tighter PBEsol relaxations of the phases in our DFT code (94 atoms): 165 s on 8 vCPUs (AMD EPYC).", "PBEsol single points in our DFT code, with a search for lower electronic states (94 atoms): 110 s on 16 vCPUs (AMD EPYC).", "the phases, bands and saddle relaxed again in LDA, in our DFT code, with steps from PET-MAD (94 atoms): 1,942 s on 8 vCPUs (AMD EPYC).", "tighter LDA relaxations of the phases in our DFT code (94 atoms): 585 s on 8 vCPUs (Intel Xeon).", "LDA single points in our DFT code, with a search for lower electronic states (94 atoms): 132 s on 16 vCPUs (AMD EPYC).", "HSE06 single points in our DFT code, with a search for lower electronic states (94 atoms): 76 s on one H200.", "r²SCAN+rVV10 single points in our DFT code, with a search for lower electronic states, 2 runs (94 atoms): 159 to 201 s each on 16 vCPUs (AMD EPYC).", "HSE06 single points in our DFT code, with a search for lower electronic states (94 atoms): 14 s on one H100."]}